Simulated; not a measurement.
{"formula": "Mn2Pd5Au5", "space_group": "C2/m", "property": "plasma frequency and Fermi velocity", "method": {"name": "r²SCAN", "program": "The DFT code and BoltzTraP2 26.3.1", "known_error": "In our tests on 28 metals, its plasma frequencies missed the measured ones by 13% in the median and were mostly too high, most of all in the magnets Fe and FeSn, at 1.7 and 2.6 times the measured."}, "notes": ["BoltzTraP2 interpolated the bands from 2181 irreducible k-points. The sums over the Fermi surface are at 300 K, without spin–orbit coupling. The plasma frequency is Drude's, unscreened. All electrons are taken to have one mean free path λ, which isn't calculated. Correlations that make electrons heavier are left out.", "These are the figures of the magnetic order that is given, and can change much with that order.", "The remaining notes are on the crystal's structure and ground state.", "r²SCAN can give a metal moments that are too large, or that the real one lacks, and can choose the wrong order."], "values": {"plasma_frequency_eV": 5.28, "rms_fermi_velocity_1e5_m_per_s": 7.66, "resistivity_times_mean_free_path_1e-16_ohm_m2": 14.5, "lowest_plasma_frequency_eV": 5.19, "highest_plasma_frequency_eV": 5.42, "resistivity_times_mean_free_path_along_best_axis_1e-16_ohm_m2": 14.1, "resistivity_times_mean_free_path_along_worst_axis_1e-16_ohm_m2": 14.9, "spin_polarisation_of_current_percent": 45}, "structure": {"cell": {"a": 11.926, "b": 3.999, "c": 8.941, "beta": 116.19}, "sites": [["Mn", "4i", 0.084, 0, 0.7462], ["Pd", "2a", 0, 0, 0], ["Pd", "4i", 0.1646, 0, 0.4984], ["Pd", "4i", 0.2559, 0, 0.2526], ["Au", "2d", 0, 0.5, 0.5], ["Au", "4i", 0.3336, 0, 0.9991], ["Au", "4i", 0.4152, 0, 0.7471]], "relaxed_in": "r²SCAN", "starting_structure": "a calculated one from the Alexandria database"}, "ground_state": {"method": "r²SCAN", "program": "dft", "energy_above_hull_meV_per_atom": 10, "magnetic_order": "ferromagnetic"}, "notes_on_the_results": {"notes": ["The plasma frequency is 5.42 eV at 16° from a, 5.22 along b and 5.19 at 16° from the normal to the ab plane, with a root mean square of 5.28.", "The resistivity times λ is 14.1 × 10⁻¹⁶ Ω m² at 6° from [10−1], 14.7 along b and 14.9 at 12° from [101], with a harmonic mean of 14.5.", "The mean plasma frequency is 4.49 eV for the majority spin and 2.77 eV for the minority spin, which add in squares. In these sums the two spins have 0.14 and 0.15 states per eV and atom, with root-mean-square velocities of 9.34 and 5.62 × 10⁵ m/s. With one relaxation time, the current's spin polarisation is 45%, in favour of the majority spin."]}, "run_times": {"this_property": ["r²SCAN single point with band energies, 15 runs (12 atoms, 648 k-points, spin-polarised): from 38 s (bands at 255 k-points) to 98 s (bands at 314 k-points) on 16 vCPUs, summing to 16 min.", "BoltzTraP2, band interpolation and Boltzmann transport, 4 runs (12 atoms): from 16 s (11 bands, 125 irreducible k-points) to 29 s (12 bands, 2,181 irreducible k-points) on 4 vCPUs (Intel Xeon), summing to 80 s.", "Together these used 4.4 vCPU-hours."]}}